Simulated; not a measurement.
{"formula": "NaAg3VSe4", "space_group": "P-43m", "property": "band gap", "method": {"name": "HSE06, without phonons or spin–orbit coupling", "program": "dft", "known_error": "In our tests HSE06 and r²SCAN disagreed on which magnets are half-metals, as on Co₂MnSi and Co₂FeSi, and we have no test of one spin's gap against measurement."}, "notes": ["HSE06 exaggerates a metal's splitting of the spins, and can make a half-metal of one that really has no such gap, or no moments.", "The calculation keeps the crystal's symmetry, so it could miss a gap that needs orbitals or charges to order, or atoms to pair.", "The remaining notes are on the crystal's structure and ground state.", "r²SCAN+rVV10 can give a metal moments that are too large, or that the real one lacks, and can choose the wrong order."], "caution": "The crystal's structure or ground state is in some doubt; see the notes after the results.", "values": {"band_gap_eV": 0.0, "gap_of_one_spin_eV": 2.29}, "structure": {"cell": {"a": 6.184}, "sites": [["Na", "1a", 0, 0, 0], ["Ag", "3c", 0, 0.5, 0.5], ["V", "1b", 0.5, 0.5, 0.5], ["Se", "4e", 0.2743, 0.2743, 0.2743]], "relaxed_in": "r²SCAN+rVV10", "starting_structure": "a calculated one, made by putting other elements into a structure from the Materials Project or the Crystallography Open Database and relaxing it with the learned potential PET-OMat"}, "ground_state": {"method": "r²SCAN+rVV10", "program": "dft", "energy_above_hull_meV_per_atom": 85, "band_gap_eV": 0.0, "magnetic_order": "ferromagnetic", "kind_of_order_is_decided_in_this_method": false}, "notes_on_the_results": {"notes": ["It is a half-metal in HSE06: the minority spin has a gap of 2.29 eV, with the Fermi level about 0.2 eV above the gap's lower edge.", "In r²SCAN+rVV10 it is a half-metal too.", "The remaining notes are on the crystal's structure and ground state.", "The magnetic order is undecided, since the lowest states are too close to rank with confidence.", "The V ions lie on a symmetry axis and, by a rough count from the net moment, may have their d level partly filled. Uniform strains that split it led to no clearly lower state, but no run started from a Jahn–Teller distortion that alternates from ion to ion. So r²SCAN+rVV10 could have missed a gap that needs such a distortion, or an order of the orbitals or charges."]}, "run_times": {"this_property": ["HSE06 single point with band energies, 2 runs (9 atoms, 54 k-points, bands at 3 k-points, spin-polarised): 2.7 to 3.3 min each on 16 vCPUs (Intel Xeon).", "PBEsol+U single point, 4 runs (9 atoms, 3×3×3 k-mesh, spin-polarised): 9 to 13 s each on 4 vCPUs (Intel Xeon), summing to 47 s.", "PBEsol+U search for the lowest filling of the orbitals (9 atoms, 3×3×3 k-mesh, spin-polarised, light settings): 26 s on 4 vCPUs (Intel Xeon).", "Together these used 1.7 vCPU-hours."]}}